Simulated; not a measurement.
{"formula": "La3GaSn6", "space_group": "Cmmm", "property": "plasma frequency and Fermi velocity", "method": {"name": "r²SCAN", "program": "The DFT code and BoltzTraP2 26.3.1", "known_error": "In our tests on 28 metals, its plasma frequencies missed the measured ones by 13% in the median and were mostly too high, most of all in the magnets Fe and FeSn, at 1.7 and 2.6 times the measured."}, "notes": ["BoltzTraP2 interpolated the bands from 2405 irreducible k-points. The sums over the Fermi surface are at 300 K, without spin–orbit coupling. The plasma frequency is Drude's, unscreened. All electrons are taken to have one mean free path λ, which isn't calculated. Correlations that make electrons heavier are left out."], "values": {"plasma_frequency_eV": 3.8, "rms_fermi_velocity_1e5_m_per_s": 5.17, "resistivity_times_mean_free_path_1e-16_ohm_m2": 19.8, "lowest_plasma_frequency_eV": 2.72, "highest_plasma_frequency_eV": 4.42, "resistivity_times_mean_free_path_along_best_axis_1e-16_ohm_m2": 15.0, "resistivity_times_mean_free_path_along_worst_axis_1e-16_ohm_m2": 30.7}, "structure": {"cell": {"a": 4.528, "b": 27.079, "c": 4.604}, "sites": [["La", "2a", 0, 0, 0], ["La", "4i", 0, 0.181, 0], ["Ga", "2c", 0.5, 0, 0.5], ["Sn", "4i", 0, 0.4096, 0], ["Sn", "4j", 0, 0.0908, 0.5], ["Sn", "4j", 0, 0.285, 0.5]], "relaxed_in": "r²SCAN", "starting_structure": "a calculated one, made by putting other elements into a structure from the Materials Project or the Crystallography Open Database and relaxing it with the learned potential PET-OMat"}, "ground_state": {"method": "r²SCAN", "program": "dft", "energy_above_hull_meV_per_atom": 34, "magnetic_order": "none"}, "notes_on_the_results": {"notes": ["The plasma frequency is 4.42 eV along a, 4.04 along c and 2.72 along b, with a root mean square of 3.80. On their own k-mesh, these sums have 0.58 states per eV and atom at the Fermi level.", "The resistivity times λ is 15.0 × 10⁻¹⁶ Ω m² along a, 19.1 along c and 30.7 along b, with a harmonic mean of 19.8."]}, "run_times": {"this_property": ["r²SCAN single point with band energies, 10 runs (10 atoms, 243 k-points): from 14 s (bands at 68 k-points) to 47 s (bands at 1,203 k-points) on 16 vCPUs (AMD EPYC), summing to 4.5 min.", "BoltzTraP2, band interpolation and Boltzmann transport, 5 runs (10 atoms, 7 bands): from 5 s (68 irreducible k-points) to 46 s (2,405 irreducible k-points) on 4 vCPUs (Intel Xeon), summing to 72 s.", "Together these used 77 vCPU-minutes."]}}